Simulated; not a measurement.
{"fragment": "BH3", "formula": "BH3", "face": "Ru(10-15)", "about": "Part of a network of reactions for the thermal atomic layer deposition of Ru on itself. The slab was cut from the crystal at rev-vdW-DF2's lattice (a = 2.711, c = 4.276 Å), and is 7.2 Å thick, with its lowest 50% of atoms held. It has narrow (0001) terraces, between steps of both close-packed sorts. In rev-vdW-DF2's tests of this slab with Cl, CO and an adatom, a finer k-mesh than the energies' moved an energy of adsorption by up to 0.01 eV (0.6%), a wider cell (where the site was the same) by 0.01 eV (0.6%), and more held layers by 0.13 eV (7.0%), where the percentages are of those energies' mean size.", "method": "Plane-wave PAW DFT. rev-vdW-DF2 made the structures and vibrations, from starts that learned potentials proposed, and r²SCAN+rVV10, optB88-vdW and RPBE are single points on those structures. optB88-vdW is close kin to rev-vdW-DF2, so their agreement shows little, and RPBE has no dispersion, so it binds large fragments too weakly. A star marks what is adsorbed. Each fragment is alone in its cell on a clean face, where a film that grows is crowded and rough. Energies are electronic, with no zero-point energy unless they say so. The slab is Ru80, with its lowest 40 atoms held, in a cell of 1.35 nm² by 22.5 Å, with a dipole correction. Its k-mesh is 2×2 shifted for structures and 3×3 for energies, which are extrapolated from a Gaussian smearing of 0.2 eV. Each energy had a search for lower electronic states. rev-vdW-DF2's also tested for a magnet, and the other methods have spin only where it found one. Free molecules and solids were relaxed in rev-vdW-DF2 too, in cells and meshes of their own, and each method has one cutoff for them and the slab. Atoms count as bonded within 1.22 times the sum of their covalent radii plus 0.1 Å, and hollows of different stacking aren't told apart. Wavenumbers are with the slab held still, so by the reduced mass the stretch of a bond to one of its atoms is too low, by up to about half where that atom is much the lighter.", "search": "The learned potential PET-MAD relaxed 32 starts, which were made by docking it at random sites. It then tried 16 changes to the lowest. Another learned potential relaxed 96 more starts. DFT relaxed 5 of the proposed structures.", "known_errors": ["Against 9 binding energies of H, O and small molecules on Ru, Rh and Ir, derived from measurements, the mean absolute error was 0.33 eV (29% of the mean size) in rev-vdW-DF2, 0.49 (43%) in r²SCAN+rVV10, 0.33 (29%) in optB88-vdW and 0.29 (25%) in RPBE. In rev-vdW-DF2, all of them were too strong. RPBE's error is mostly that of NH₃ and two alkanes, which it binds too weakly or not at all. In rev-vdW-DF2, 7 differences between them of over 0.2 eV (0.61 on average) were 25% off, and 100% had the right sign. So rev-vdW-DF2 missed our pass mark (0.2 eV and 25%, with differences under 50% off and 85% right in sign). Trends between faces are barely tested. No measured case had a halogen, a precursor or a large ligand, or was on Mo or a compound.", "A random 75 early fragments were searched again, about three times as hard and from another seed. In rev-vdW-DF2 that found a state over 0.1 eV lower (3% of a mean formation energy) in 6 of them, by at most 0.8 eV. The larger ones among them had had about 50 to 65 starts on PET-MAD, where later ones have 112."], "first_starts_that_became_something_else_on_PET-MAD": {"BH2* + H*": 1}, "adsorption_energy_eV": {"reaction": "BH3(g) → BH3*", "rev-vdW-DF2": -2.91, "r²SCAN+rVV10": -3.2, "optB88-vdW": -2.63, "RPBE": -2.26, "range": "0.94 eV, 34% of their mean size (0.57 eV without RPBE)", "signs": "agree"}, "desorption": {"about": "Whole, by detailed balance with an ideal gas, assuming that every collision sticks with no barrier, on 15 sites a nm². It may react sooner. The adsorbate's atoms vibrate harmonically on a rigid slab, with imaginary modes and those under 50 cm⁻¹ raised to that, which understates the entropy of what is loosely bound.", "°C": [200, 300, 400], "rev-vdW-DF2_zero_point_change_on_adsorbing_eV": -0.03, "free_energy_of_adsorption_at_10_Pa_eV": {"rev-vdW-DF2": [-1.82, -1.57, -1.33], "r²SCAN+rVV10": [-2.11, -1.86, -1.62], "optB88-vdW": [-1.54, -1.3, -1.05], "RPBE": [-1.17, -0.92, -0.68]}, "log10_rate_constant_per_s": {"rev-vdW-DF2": [-15.0, -9.5, -5.7], "r²SCAN+rVV10": [-18.1, -12.1, -7.9], "optB88-vdW": [-12.1, -7.1, -3.6], "RPBE": [-8.1, -3.8, -0.9], "range": [10.0, 8.3, 7.0], "range_without_RPBE": [6.0, 5.0, 4.3]}}, "in_rev-vdW-DF2": {"bonded": "B to 4 Ru; H to 2 Ru; H to 1 Ru (×2)", "bonds_to_the_slab_Å": {"B1–Ru(s)": [2.17, 2.27, 2.38, 2.51], "H2–Ru(s)": [1.85, 1.96], "H3–Ru(s)": [1.9], "H4–Ru(s)": [1.91]}, "own_bonds_Å": {"B1–H2": 1.43, "B1–H3": 1.32, "B1–H4": 1.31}, "bader_charge_e": -0.39, "bader_charges_e": {"B1": 0.81, "H2": -0.33, "H3": -0.44, "H4": -0.43}, "work_function_eV": {"clean": 4.87, "with_it": 4.85}, "d_band_centre_of_the_bonded_atoms_when_clean_eV": -1.45, "largest_move_of_a_slab_atom_Å": 0.11, "wavenumbers_cm-1": "256 305 422 479 611 777 916 1036 1203 1237 1694 1756", "poses_and_their_eV_above_it_on_the_structures_mesh": [["B to 3 Ru; H to 1 Ru (×3)", -0.02], ["B to 4 Ru; H to 2 Ru; H to 1 Ru (×2)", 0.0], ["B to 3 Ru; H to 1 Ru (×3)", 0.0], ["B to 5 Ru; H to 1 Ru (×3)", 0.05], ["B to 2 Ru; H to 1 Ru (×2)", 0.42]], "structure_Å": "B1 0.00 0.00 0.21; H2 0.24 1.41 0.30; H3 0.89 -0.46 1.07; H4 -1.12 -0.10 0.89; Ru(s) -0.18 1.49 -1.50; Ru(s) 0.12 -1.28 -1.54; Ru(s) -2.21 -0.14 -0.67; Ru(s) 2.30 -0.97 -0.10; Ru(s) 2.12 1.73 -0.13"}, "run_times": ["a search for a fragment's poses with the learned potential PET-MAD (84 atoms): 149 s on 16 vCPUs (AMD EPYC).", "relaxations with a learned potential, and not DFT (84 atoms): 13 s on one shared H100.", "rev-vdW-DF2 relaxation of a slab, 6 runs (80 to 84 atoms): 45 to 192 s each on 16 vCPUs (AMD EPYC, Intel Xeon).", "rev-vdW-DF2 single point on a slab, with a search for lower electronic states, 4 runs (80 to 84 atoms): 29 to 977 s each on 16 vCPUs (AMD EPYC, Intel Xeon).", "r²SCAN+rVV10 single point on a slab, with a search for lower electronic states, 2 runs (80 to 84 atoms): 156 to 231 s each on 16 vCPUs (AMD EPYC).", "optB88-vdW single point on a slab, with a search for lower electronic states, 2 runs (80 to 84 atoms): 54 to 91 s each on 16 vCPUs (AMD EPYC).", "RPBE single point on a slab, with a search for lower electronic states, 2 runs (80 to 84 atoms): 37 to 59 s each on 16 vCPUs (AMD EPYC).", "rev-vdW-DF2 force constants of an adsorbate by finite differences in the DFT code (84 atoms): 502 s on 16 vCPUs (AMD EPYC)."]}